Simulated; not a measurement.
{"formula": "SrCdSn2Cl8", "space_group": "P-1", "property": "Mössbauer parameters", "of": {"nucleus": "119Sn"}, "method": {"name": "r²SCAN+rVV10", "program": "dft", "known_error": "In our tests its isomer shifts missed 27 measured ones by 0.12 mm/s on average, and its splittings were typically a quarter off, and too large for tin(II)."}, "notes": ["The parameters are for atoms at rest. Velocities are for the γ ray of 23.87 keV. The splitting has the sign of eQVzz, for the excited level's tabulated quadrupole moment Q of −132 mb (Stone, IAEA, INDC(NDS)-0833, 2021).", "The isomer shift is against CaSnO₃ or SnO₂, from the density at the nucleus by a straight line that is fitted to the measured shifts of 27 sites. How well it ranks similar crystals hasn't been tested.", "Spin–orbit coupling is left out, which can move the gradients at and beside Sn. In our tests it moved some heavy elements' by next to nothing, and Bi's in Bi₂Se₃ by over half.", "The remaining notes are on the crystal's structure and ground state.", "The gap of a halide in r²SCAN+rVV10 is typically 25 to 35% too narrow, by our tests."], "values": {"sites": {"Sn": {"isomer_shift_mm_per_s": 4.13, "quadrupole_splitting_mm_per_s": 0.58, "Vzz_1e21_V_per_m2": -6.79, "asymmetry": 0.38, "Vzz_axis": "at 43° to its shortest bond (to Cl)"}}}, "structure": {"cell": {"a": 5.995, "b": 6.643, "c": 8.637, "alpha": 90.89, "beta": 91.14, "gamma": 90.44}, "sites": [["Sr", "1a", 0, 0, 0], ["Cd", "1b", 0, 0, 0.5], ["Sn", "2i", 0.521, 0.5096, 0.261], ["Cl", "2i", 0.2083, 0.1853, 0.2751], ["Cl", "2i", 0.2707, 0.1091, 0.7353], ["Cl", "2i", 0.2403, 0.6737, 0.4545], ["Cl", "2i", 0.2602, 0.6439, 0.0374]], "relaxed_in": "r²SCAN+rVV10", "starting_structure": "a calculated one from the Alexandria database"}, "ground_state": {"method": "r²SCAN+rVV10", "program": "dft", "energy_above_hull_meV_per_atom": 67, "magnetic_order": "none"}, "notes_on_the_results": {"notes": ["By Löwdin's projections, Sn's valence shell holds 1.92 s and 1.33 p electrons, of which the p orbital along the axis of Vzz holds 0.48 electrons, and the two across it 0.42 each on average. These counts move charge from anions to cations, so they compare only between sites with like neighbours, and to about 0.03 electron. In our tests an imbalance of under 0.2 electron followed the gradient poorly. In a few test crystals an s electron was worth about +3.6 mm/s of shift, and a p electron −0.4."]}, "run_times": {"this_property": ["r²SCAN+rVV10 single point with electric field gradients (12 atoms, 120 k-points): 11 s on 16 vCPUs (Intel Xeon).", "r²SCAN+rVV10 single point (12 atoms, 120 k-points): 24 s on 16 vCPUs (Intel Xeon).", "Together these used 9.3 vCPU-minutes."]}}